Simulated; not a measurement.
{"formula": "Ni17O4(AsO6)2(AsO4)4", "space_group": "P2/m", "property": "refractive index and optical absorption", "method": {"name": "r²SCAN+U by independent particles, moved to HSE06's gap, without excitons, local fields, phonons or spin–orbit coupling", "program": "dft", "known_error": "We have no test on magnets, and in our tests on 54 other crystals with direct gaps over 1.2 eV, it missed the refractive index measured below the gap by 3% on average."}, "notes": ["In a magnet one shift for all transitions is crude, and those within an ion's own shell, which colour many such crystals, are missing.", "The onsets share the error of HSE06's gap. In our tests on 44 magnetic insulators of 3d metals, HSE06 missed the measured gap, mostly an edge of absorption, by 0.7 eV on average, and was usually too wide.", "The remaining notes are on the crystal's structure and ground state.", "In our tests on oxides of divalent Mn or Ni, the gap in r²SCAN with a U was mostly too narrow, by up to 1.8 eV.", "r²SCAN+U can choose the wrong magnetic order, or give one to a crystal that really has none."], "structure": {"cell": {"a": 9.832, "b": 5.972, "c": 10.279, "beta": 110.58}, "sites": [["Ni", "1a", 0, 0, 0], ["Ni", "2m", 0.2607, 0, 0.7516], ["Ni", "2n", 0.2681, 0.5, 0.2559], ["Ni", "4o", 0.0002, 0.2566, 0.7424], ["Ni", "4o", 0.2563, 0.2562, 0.5042], ["Ni", "4o", 0.2641, 0.2486, 0.0047], ["As", "1b", 0, 0.5, 0], ["As", "1c", 0, 0, 0.5], ["As", "2m", 0.4255, 0, 0.3108], ["As", "2n", 0.4215, 0.5, 0.8081], ["O", "2m", 0.1148, 0, 0.3895], ["O", "2m", 0.1297, 0, 0.8782], ["O", "2m", 0.3704, 0, 0.1349], ["O", "2m", 0.3864, 0, 0.6277], ["O", "2n", 0.1156, 0.5, 0.8914], ["O", "2n", 0.1396, 0.5, 0.3677], ["O", "2n", 0.3714, 0.5, 0.6341], ["O", "2n", 0.389, 0.5, 0.1279], ["O", "4o", 0.1146, 0.2799, 0.1109], ["O", "4o", 0.118, 0.212, 0.6145], ["O", "4o", 0.3716, 0.2337, 0.3702], ["O", "4o", 0.371, 0.2647, 0.8695]], "relaxed_in": "r²SCAN+U (U = 2.4 eV on Ni)", "starting_structure": "a calculated one from the Materials Project"}, "values": {"refractive_index_at_long_wavelengths": 1.98, "electronic_permittivity": 3.92, "refractive_index_at_589_nm": 2.02, "refractive_index_at_589_nm_by_polarisation": {"at 9° from a": 2.01, "along b": 2.03, "nearly perpendicular to the ab plane": 2.03}, "birefringence_at_long_wavelengths": 0.021, "birefringence_at_589_nm": 0.021, "abbe_number": 33, "onset_of_direct_absorption_at_1_per_μm_eV": 4.57, "onset_above_band_gap_eV": 0.79, "onset_of_direct_absorption_at_10_per_μm_eV": 5.09, "direct_absorption_at_589_nm_per_μm": 0, "efficiency_of_an_ideal_solar_cell_0.5_μm_thick_by_direct_absorption_percent": 0.0}, "ground_state": {"method": "r²SCAN+U", "program": "dft", "energy_above_hull_meV_per_atom": 0, "magnetic_order": "antiferromagnetic"}, "notes_on_the_results": {"notes": ["Every transition is moved up by 1.15 eV, which makes the least direct gap 3.78 eV, as in HSE06. That is also its band gap. The calculated cell, of 110 atoms, is nearly 4 copies of a smaller one, whose bands it folds together, so the least direct gap here may be an indirect gap of that smaller cell.", "The transition across r²SCAN+U's least direct gap is forbidden or nearly so: its Kane energy 2|p|²/m is under 0.01 eV. The first transition at that point whose mean Kane energy is 1 eV or more lies 1.51 eV higher.", "Direct absorption that is under 1 per μm, but can still matter in a thick piece, begins at the least direct gap of 3.78 eV.", "Some polarisation reaches 1 per μm at 4.51 eV, and at 4.73 eV all of them do, a spread of 0.22 eV. The first polarisation lies along b and the last at 14° from a, 90° apart. In between, the strongest absorption falls back to 1.9 per μm, at 4.67 eV.", "Up to 11 eV, the mean ε₂, smoothed by 0.1 eV, has a peak of 3.9 at 5.7 eV."]}, "run_times": {"this_property": ["HSE06 single point with band energies (110 atoms, 6 k-points, bands at 2 k-points, spin-polarised): 2.2 min on 32 vCPUs (AMD EPYC).", "r²SCAN+U single point with independent-particle optics (110 atoms, 40 k-points, 1,027 bands, k·p interpolation between the k-points, spin-polarised): 18 min on 32 vCPUs (Intel Xeon).", "r²SCAN+U single point with independent-particle optics (110 atoms, 40 k-points, 1 k-point for the optics, 324 empty bands, spin-polarised): 16 min on 32 vCPUs (AMD EPYC).", "Together these used 19 vCPU-hours."]}}